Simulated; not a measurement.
{"formula": "Mn2Co", "space_group": "I4/mmm", "property": "magnetic moments under pressure", "method": {"name": "r²SCAN, from cells of slightly less and more volume with the shape and atoms relaxed, at 0 K", "program": "dft", "known_error": "In our tests of r²SCAN on three strongly magnetic metals, the net moment's fall with pressure was within 12% of the measured one in two of them, but three times too small in YFe₂, and in 29 crystals whose d ln m/d ln V was 1 or more, another meta-GGA found no magnetic order in half, and typically differed by a factor of two in the rest."}, "notes": ["r²SCAN can give V, Cr or Mn moments that are too large, or that the real metal lacks, and may then make it far too soft. In one test, on ten metals in which a third or more of the atoms were of those elements and had at least 1 μB, three bulk moduli were 24 to 43% below the measured ones, and the rest within 18%.", "The remaining notes are on the crystal's structure and ground state.", "r²SCAN can give a metal moments that are too large, or that the real one lacks, and can choose the wrong order.", "r²SCAN's large moments on Mn made several metals' volumes over 5% too large in our tests."], "caution": "The crystal's structure or ground state is in some doubt; see the notes after the results.", "structure": {"cell": {"a": 2.974, "c": 8.509}, "sites": [["Mn", "4e", 0, 0, 0.3385], ["Co", "2a", 0, 0, 0]], "relaxed_in": "r²SCAN", "starting_structure": "a calculated one from the Alexandria database"}, "values": {"log_moment_slope_with_log_volume": 0.66, "hydrostatic_bulk_modulus_GPa": 121}, "ground_state": {"method": "r²SCAN", "program": "dft", "energy_above_hull_meV_per_atom": 0, "magnetic_order": "antiferromagnetic"}, "notes_on_the_results": {"notes": ["With 2% less and more volume (steps of 0.02 in ln V), and the shape and atoms relaxed, in the same magnetic order, the pressure changes by +2.54 and −2.31 GPa, which is a bulk modulus of 121 GPa. Each 1% of volume changes a by 0.33% and c by 0.33%.", "The integral of the spin density's size, which is 3.02 μB per atom, changes by −1.33% when squeezed and by +1.29% when stretched, so d ln m/d ln V is 0.66.", "The remaining notes are on the crystal's structure and ground state.", "The crystal's relaxation moved far from the starting structure.", "The crystal's relaxation began in space group C2/m with 6 atoms in the primitive cell, and ended within 0.03 Å of the higher symmetry of space group I4/mmm."]}, "run_times": {"this_property": ["r²SCAN relaxation in a fixed cell, 7 runs (12 atoms, 594 k-points, spin-polarised): from 22 s (1 step) to 48 s (3 steps) on 16 vCPUs (AMD EPYC), summing to 4.0 min."]}}